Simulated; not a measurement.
{"series": "A molecule breaks one of a surface atom's bonds (the etchant: HF; the surface: Si(100)-(2×1), with one NH₂ and one H on each dimer, and every NH₂ on the same side of the row; the site: 1; the bond: to NH₂; the atom's end groups: (NH₂); the atom's bonds to the solid: 3)", "what_changes": "the proton's relay", "about": "These values are gathered from the members' own records, and the series may have further members that aren't given here. A pair of members is compared in the methods that have both. The methods disagree on it if two put it in opposite orders, each by more than any stated margin, and it's otherwise too close to tell if one is within that margin. Signs are counted likewise. A percentage is null where the mean size is within the margin. Agreement between methods doesn't show that they're right.", "quantities": [{"quantity": "the barrier from the lowest earlier minimum on the surface to the saddle, in eV", "methods_and_checks": ["Plane-wave PAW DFT on slabs in VASP 6.6.1, with no zero-point terms. A learned potential proposed the structures, r²SCAN+rVV10 converged them, and any other method is a single point on those. Where 17 saddles from the same search were set against experiments, mostly for small molecules on silicon and metals, r²SCAN+rVV10's energy from the gas was off by 0.38 eV on average (70% of their mean size), and too low in 16. Against seven measured activation energies of eliminations from silanes, halodisilanes and germanes in the gas, r²SCAN+rVV10 with zero-point terms was off by 0.18 eV on average (8%), and missed our mark on the changes between like reactions (0.28 eV off, or about 100% of their mean size). On those molecules ωB97M-V (7%) and CCSD(T) (5%) met our marks. The highest step of one atom's removal didn't predict the measured activation energies of eight whole etches of Si and SiO₂, and missed our mark. Three of those, all by halogens or their atoms, had a stage for which no path to a stable product was found, and the other five were off by 0.8 eV on average (about 80%). These checks, and any counts of repeated searches, are from calculations in our DFT code, another code. The quickest 26 of 28 steps that were searched afresh in both codes had the same sort of outcome, though in one a search found only a part of the path. Their r²SCAN+rVV10 barriers and other energies differed by a mean 0.018 eV (under 2%), and by at most 0.05 eV but for two reaction energies (0.13 and 0.28 eV), whose searches probably found different products. The other 2 weren't compared. RPBE has no dispersion term, so can put a state that dispersion binds, as it does a large adsorbed molecule, far too high. The methods' agreement is therefore also counted without it. A value “on a cluster” is a hybrid's on the slab, corrected to the named method on a cluster that is cut from it, and so isn't independent of that hybrid's."], "members": [{"member": "HF", "note": "Only a later part of the step has a saddle."}, {"member": "H₂O", "r²SCAN+rVV10": 0.53, "CCSD(T) on a cluster": 0.75, "HSE06-D3(BJ)": 0.61, "rev-vdW-DF2": 0.48, "RPBE": 0.46, "ωB97M-V on a cluster": 0.68}, {"member": "none", "r²SCAN+rVV10": 0.4, "CCSD(T) on a cluster": 0.51, "HSE06-D3(BJ)": 0.48, "rev-vdW-DF2": 0.33, "RPBE": 0.54, "ωB97M-V on a cluster": 0.39}], "agreement": {"margin": 0.03, "all methods but CCSD(T) on a cluster and RPBE and ωB97M-V on a cluster": {"on_each_member's_sign": {"agree": 2, "disagree": 0}, "on_each_pair's_order": {"agree": 1, "disagree": 0}}, "all methods": {"on_each_member's_sign": {"agree": 2, "disagree": 0}, "on_each_pair's_order": {"agree": 0, "disagree": 1}}, "HSE06-D3(BJ) against r²SCAN+rVV10": {"on_each_member's_sign": {"agree": 2, "disagree": 0}, "on_each_pair's_order": {"agree": 1, "disagree": 0}, "mean_difference": 0.08, "mean_absolute_difference_as_percent_of_the_mean_size": 17.2, "mean_absolute_difference_in_changes_between_members_as_percent_of_their_mean_size": 0.0}, "rev-vdW-DF2 against r²SCAN+rVV10": {"on_each_member's_sign": {"agree": 2, "disagree": 0}, "on_each_pair's_order": {"agree": 1, "disagree": 0}, "mean_difference": -0.06, "mean_absolute_difference_as_percent_of_the_mean_size": 12.9, "mean_absolute_difference_in_changes_between_members_as_percent_of_their_mean_size": 15.4}, "CCSD(T) on a cluster against r²SCAN+rVV10": {"on_each_member's_sign": {"agree": 2, "disagree": 0}, "on_each_pair's_order": {"agree": 1, "disagree": 0}, "mean_difference": 0.165, "mean_absolute_difference_as_percent_of_the_mean_size": 35.5, "mean_absolute_difference_in_changes_between_members_as_percent_of_their_mean_size": 84.6}, "RPBE against r²SCAN+rVV10": {"on_each_member's_sign": {"agree": 2, "disagree": 0}, "on_each_pair's_order": {"agree": 0, "disagree": 1}, "mean_difference": 0.035, "mean_absolute_difference_as_percent_of_the_mean_size": 22.6, "mean_absolute_difference_in_changes_between_members_as_percent_of_their_mean_size": 161.5}, "ωB97M-V on a cluster against r²SCAN+rVV10": {"on_each_member's_sign": {"agree": 2, "disagree": 0}, "on_each_pair's_order": {"agree": 1, "disagree": 0}, "mean_difference": 0.07, "mean_absolute_difference_as_percent_of_the_mean_size": 17.2, "mean_absolute_difference_in_changes_between_members_as_percent_of_their_mean_size": 123.1}}}, {"quantity": "the largest rise on the whole way from the reactants to the products, any desorption included, in eV", "methods_and_checks": ["Plane-wave PAW DFT on slabs in VASP 6.6.1, with no zero-point terms. A learned potential proposed the structures, r²SCAN+rVV10 converged them, and any other method is a single point on those. Where 17 saddles from the same search were set against experiments, mostly for small molecules on silicon and metals, r²SCAN+rVV10's energy from the gas was off by 0.38 eV on average (70% of their mean size), and too low in 16. Against seven measured activation energies of eliminations from silanes, halodisilanes and germanes in the gas, r²SCAN+rVV10 with zero-point terms was off by 0.18 eV on average (8%), and missed our mark on the changes between like reactions (0.28 eV off, or about 100% of their mean size). On those molecules ωB97M-V (7%) and CCSD(T) (5%) met our marks. The highest step of one atom's removal didn't predict the measured activation energies of eight whole etches of Si and SiO₂, and missed our mark. Three of those, all by halogens or their atoms, had a stage for which no path to a stable product was found, and the other five were off by 0.8 eV on average (about 80%). These checks, and any counts of repeated searches, are from calculations in our DFT code, another code. The quickest 26 of 28 steps that were searched afresh in both codes had the same sort of outcome, though in one a search found only a part of the path. Their r²SCAN+rVV10 barriers and other energies differed by a mean 0.018 eV (under 2%), and by at most 0.05 eV but for two reaction energies (0.13 and 0.28 eV), whose searches probably found different products. The other 2 weren't compared. RPBE has no dispersion term, so can put a state that dispersion binds, as it does a large adsorbed molecule, far too high. The methods' agreement is therefore also counted without it. A value “on a cluster” is a hybrid's on the slab, corrected to the named method on a cluster that is cut from it, and so isn't independent of that hybrid's."], "members": [{"member": "HF", "note": "Only a later part of the step has a saddle."}, {"member": "H₂O", "note": "It includes the relay's own desorption.", "r²SCAN+rVV10": 0.76, "CCSD(T) on a cluster": 0.75, "HSE06-D3(BJ)": 0.72, "rev-vdW-DF2": 0.71, "RPBE": 0.46, "ωB97M-V on a cluster": 0.71}, {"member": "none", "r²SCAN+rVV10": 0.4, "CCSD(T) on a cluster": 0.51, "HSE06-D3(BJ)": 0.48, "rev-vdW-DF2": 0.33, "RPBE": 0.54, "ωB97M-V on a cluster": 0.39}], "agreement": {"margin": 0.03, "all methods but CCSD(T) on a cluster and RPBE and ωB97M-V on a cluster": {"on_each_member's_sign": {"agree": 2, "disagree": 0}, "on_each_pair's_order": {"agree": 1, "disagree": 0}}, "all methods": {"on_each_member's_sign": {"agree": 2, "disagree": 0}, "on_each_pair's_order": {"agree": 0, "disagree": 1}}, "HSE06-D3(BJ) against r²SCAN+rVV10": {"on_each_member's_sign": {"agree": 2, "disagree": 0}, "on_each_pair's_order": {"agree": 1, "disagree": 0}, "mean_difference": 0.02, "mean_absolute_difference_as_percent_of_the_mean_size": 10.3, "mean_absolute_difference_in_changes_between_members_as_percent_of_their_mean_size": 33.3}, "rev-vdW-DF2 against r²SCAN+rVV10": {"on_each_member's_sign": {"agree": 2, "disagree": 0}, "on_each_pair's_order": {"agree": 1, "disagree": 0}, "mean_difference": -0.06, "mean_absolute_difference_as_percent_of_the_mean_size": 10.3, "mean_absolute_difference_in_changes_between_members_as_percent_of_their_mean_size": 5.6}, "CCSD(T) on a cluster against r²SCAN+rVV10": {"on_each_member's_sign": {"agree": 2, "disagree": 0}, "on_each_pair's_order": {"agree": 1, "disagree": 0}, "mean_difference": 0.05, "mean_absolute_difference_as_percent_of_the_mean_size": 10.3, "mean_absolute_difference_in_changes_between_members_as_percent_of_their_mean_size": 33.3}, "RPBE against r²SCAN+rVV10": {"on_each_member's_sign": {"agree": 2, "disagree": 0}, "on_each_pair's_order": {"agree": 0, "disagree": 1}, "mean_difference": -0.08, "mean_absolute_difference_as_percent_of_the_mean_size": 37.9, "mean_absolute_difference_in_changes_between_members_as_percent_of_their_mean_size": 122.2}, "ωB97M-V on a cluster against r²SCAN+rVV10": {"on_each_member's_sign": {"agree": 2, "disagree": 0}, "on_each_pair's_order": {"agree": 1, "disagree": 0}, "mean_difference": -0.03, "mean_absolute_difference_as_percent_of_the_mean_size": 5.2, "mean_absolute_difference_in_changes_between_members_as_percent_of_their_mean_size": 11.1}}}, {"quantity": "the saddle's energy from the gas, in eV", "methods_and_checks": ["Plane-wave PAW DFT on slabs in VASP 6.6.1, with no zero-point terms. A learned potential proposed the structures, r²SCAN+rVV10 converged them, and any other method is a single point on those. Where 17 saddles from the same search were set against experiments, mostly for small molecules on silicon and metals, r²SCAN+rVV10's energy from the gas was off by 0.38 eV on average (70% of their mean size), and too low in 16. Against seven measured activation energies of eliminations from silanes, halodisilanes and germanes in the gas, r²SCAN+rVV10 with zero-point terms was off by 0.18 eV on average (8%), and missed our mark on the changes between like reactions (0.28 eV off, or about 100% of their mean size). On those molecules ωB97M-V (7%) and CCSD(T) (5%) met our marks. The highest step of one atom's removal didn't predict the measured activation energies of eight whole etches of Si and SiO₂, and missed our mark. Three of those, all by halogens or their atoms, had a stage for which no path to a stable product was found, and the other five were off by 0.8 eV on average (about 80%). These checks, and any counts of repeated searches, are from calculations in our DFT code, another code. The quickest 26 of 28 steps that were searched afresh in both codes had the same sort of outcome, though in one a search found only a part of the path. Their r²SCAN+rVV10 barriers and other energies differed by a mean 0.018 eV (under 2%), and by at most 0.05 eV but for two reaction energies (0.13 and 0.28 eV), whose searches probably found different products. The other 2 weren't compared. RPBE has no dispersion term, so can put a state that dispersion binds, as it does a large adsorbed molecule, far too high. The methods' agreement is therefore also counted without it. A value “on a cluster” is a hybrid's on the slab, corrected to the named method on a cluster that is cut from it, and so isn't independent of that hybrid's."], "members": [{"member": "HF", "note": "Only a later part of the step has a saddle."}, {"member": "H₂O", "r²SCAN+rVV10": -0.91, "CCSD(T) on a cluster": -0.46, "HSE06-D3(BJ)": -0.72, "rev-vdW-DF2": -0.88, "RPBE": -0.13, "ωB97M-V on a cluster": -0.6}, {"member": "none", "r²SCAN+rVV10": -0.41, "CCSD(T) on a cluster": -0.14, "HSE06-D3(BJ)": -0.26, "rev-vdW-DF2": -0.44, "RPBE": 0.05, "ωB97M-V on a cluster": -0.3}], "agreement": {"margin": 0.03, "all methods but CCSD(T) on a cluster and RPBE and ωB97M-V on a cluster": {"on_each_member's_sign": {"agree": 2, "disagree": 0}, "on_each_pair's_order": {"agree": 1, "disagree": 0}}, "all methods": {"on_each_member's_sign": {"agree": 1, "disagree": 1}, "on_each_pair's_order": {"agree": 1, "disagree": 0}}, "HSE06-D3(BJ) against r²SCAN+rVV10": {"on_each_member's_sign": {"agree": 2, "disagree": 0}, "on_each_pair's_order": {"agree": 1, "disagree": 0}, "mean_difference": 0.17, "mean_absolute_difference_as_percent_of_the_mean_size": 25.8, "mean_absolute_difference_in_changes_between_members_as_percent_of_their_mean_size": 8.0}, "rev-vdW-DF2 against r²SCAN+rVV10": {"on_each_member's_sign": {"agree": 2, "disagree": 0}, "on_each_pair's_order": {"agree": 1, "disagree": 0}, "mean_difference": 0.0, "mean_absolute_difference_as_percent_of_the_mean_size": 4.5, "mean_absolute_difference_in_changes_between_members_as_percent_of_their_mean_size": 12.0}, "CCSD(T) on a cluster against r²SCAN+rVV10": {"on_each_member's_sign": {"agree": 2, "disagree": 0}, "on_each_pair's_order": {"agree": 1, "disagree": 0}, "mean_difference": 0.36, "mean_absolute_difference_as_percent_of_the_mean_size": 54.5, "mean_absolute_difference_in_changes_between_members_as_percent_of_their_mean_size": 36.0}, "RPBE against r²SCAN+rVV10": {"on_each_member's_sign": {"agree": 1, "disagree": 1}, "on_each_pair's_order": {"agree": 1, "disagree": 0}, "mean_difference": 0.62, "mean_absolute_difference_as_percent_of_the_mean_size": 93.9, "mean_absolute_difference_in_changes_between_members_as_percent_of_their_mean_size": 64.0}, "ωB97M-V on a cluster against r²SCAN+rVV10": {"on_each_member's_sign": {"agree": 2, "disagree": 0}, "on_each_pair's_order": {"agree": 1, "disagree": 0}, "mean_difference": 0.21, "mean_absolute_difference_as_percent_of_the_mean_size": 31.8, "mean_absolute_difference_in_changes_between_members_as_percent_of_their_mean_size": 40.0}}}, {"quantity": "the adsorption energy, in eV", "methods_and_checks": ["Plane-wave PAW DFT on slabs in VASP 6.6.1, with no zero-point terms. A learned potential proposed the structures, r²SCAN+rVV10 converged them, and any other method is a single point on those. Where 17 saddles from the same search were set against experiments, mostly for small molecules on silicon and metals, r²SCAN+rVV10's energy from the gas was off by 0.38 eV on average (70% of their mean size), and too low in 16. Against seven measured activation energies of eliminations from silanes, halodisilanes and germanes in the gas, r²SCAN+rVV10 with zero-point terms was off by 0.18 eV on average (8%), and missed our mark on the changes between like reactions (0.28 eV off, or about 100% of their mean size). On those molecules ωB97M-V (7%) and CCSD(T) (5%) met our marks. The highest step of one atom's removal didn't predict the measured activation energies of eight whole etches of Si and SiO₂, and missed our mark. Three of those, all by halogens or their atoms, had a stage for which no path to a stable product was found, and the other five were off by 0.8 eV on average (about 80%). These checks, and any counts of repeated searches, are from calculations in our DFT code, another code. The quickest 26 of 28 steps that were searched afresh in both codes had the same sort of outcome, though in one a search found only a part of the path. Their r²SCAN+rVV10 barriers and other energies differed by a mean 0.018 eV (under 2%), and by at most 0.05 eV but for two reaction energies (0.13 and 0.28 eV), whose searches probably found different products. The other 2 weren't compared. RPBE has no dispersion term, so can put a state that dispersion binds, as it does a large adsorbed molecule, far too high. The methods' agreement is therefore also counted without it. A value “on a cluster” is a hybrid's on the slab, corrected to the named method on a cluster that is cut from it, and so isn't independent of that hybrid's."], "members": [{"member": "HF", "note": "Its own record lists a doubt. Its path starts with one bond already parted, for which no saddle was located.", "r²SCAN+rVV10": -1.7, "CCSD(T) on a cluster": -1.43, "HSE06-D3(BJ)": -1.55, "rev-vdW-DF2": -1.64, "RPBE": -0.94, "ωB97M-V on a cluster": -1.52}, {"member": "H₂O", "r²SCAN+rVV10": -1.44, "CCSD(T) on a cluster": -1.21, "HSE06-D3(BJ)": -1.33, "rev-vdW-DF2": -1.37, "RPBE": -0.59, "ωB97M-V on a cluster": -1.28}, {"member": "none", "r²SCAN+rVV10": -0.8, "CCSD(T) on a cluster": -0.65, "HSE06-D3(BJ)": -0.74, "rev-vdW-DF2": -0.77, "RPBE": -0.48, "ωB97M-V on a cluster": -0.69}], "agreement": {"margin": 0.03, "all methods but CCSD(T) on a cluster and RPBE and ωB97M-V on a cluster": {"on_each_member's_sign": {"agree": 3, "disagree": 0}, "on_each_pair's_order": {"agree": 3, "disagree": 0}}, "all methods": {"on_each_member's_sign": {"agree": 3, "disagree": 0}, "on_each_pair's_order": {"agree": 3, "disagree": 0}}, "HSE06-D3(BJ) against r²SCAN+rVV10": {"on_each_member's_sign": {"agree": 3, "disagree": 0}, "on_each_pair's_order": {"agree": 3, "disagree": 0}, "mean_difference": 0.107, "mean_absolute_difference_as_percent_of_the_mean_size": 8.1, "mean_absolute_difference_in_changes_between_members_as_percent_of_their_mean_size": 10.0}, "rev-vdW-DF2 against r²SCAN+rVV10": {"on_each_member's_sign": {"agree": 3, "disagree": 0}, "on_each_pair's_order": {"agree": 3, "disagree": 0}, "mean_difference": 0.0533, "mean_absolute_difference_as_percent_of_the_mean_size": 4.1, "mean_absolute_difference_in_changes_between_members_as_percent_of_their_mean_size": 4.4}, "CCSD(T) on a cluster against r²SCAN+rVV10": {"on_each_member's_sign": {"agree": 3, "disagree": 0}, "on_each_pair's_order": {"agree": 3, "disagree": 0}, "mean_difference": 0.217, "mean_absolute_difference_as_percent_of_the_mean_size": 16.5, "mean_absolute_difference_in_changes_between_members_as_percent_of_their_mean_size": 13.3}, "RPBE against r²SCAN+rVV10": {"on_each_member's_sign": {"agree": 3, "disagree": 0}, "on_each_pair's_order": {"agree": 3, "disagree": 0}, "mean_difference": 0.643, "mean_absolute_difference_as_percent_of_the_mean_size": 49.0, "mean_absolute_difference_in_changes_between_members_as_percent_of_their_mean_size": 58.9}, "ωB97M-V on a cluster against r²SCAN+rVV10": {"on_each_member's_sign": {"agree": 3, "disagree": 0}, "on_each_pair's_order": {"agree": 3, "disagree": 0}, "mean_difference": 0.15, "mean_absolute_difference_as_percent_of_the_mean_size": 11.4, "mean_absolute_difference_in_changes_between_members_as_percent_of_their_mean_size": 7.8}}}, {"quantity": "the reaction energy, in eV", "methods_and_checks": ["Plane-wave PAW DFT on slabs in VASP 6.6.1, with no zero-point terms. A learned potential proposed the structures, r²SCAN+rVV10 converged them, and any other method is a single point on those. Where 17 saddles from the same search were set against experiments, mostly for small molecules on silicon and metals, r²SCAN+rVV10's energy from the gas was off by 0.38 eV on average (70% of their mean size), and too low in 16. Against seven measured activation energies of eliminations from silanes, halodisilanes and germanes in the gas, r²SCAN+rVV10 with zero-point terms was off by 0.18 eV on average (8%), and missed our mark on the changes between like reactions (0.28 eV off, or about 100% of their mean size). On those molecules ωB97M-V (7%) and CCSD(T) (5%) met our marks. The highest step of one atom's removal didn't predict the measured activation energies of eight whole etches of Si and SiO₂, and missed our mark. Three of those, all by halogens or their atoms, had a stage for which no path to a stable product was found, and the other five were off by 0.8 eV on average (about 80%). These checks, and any counts of repeated searches, are from calculations in our DFT code, another code. The quickest 26 of 28 steps that were searched afresh in both codes had the same sort of outcome, though in one a search found only a part of the path. Their r²SCAN+rVV10 barriers and other energies differed by a mean 0.018 eV (under 2%), and by at most 0.05 eV but for two reaction energies (0.13 and 0.28 eV), whose searches probably found different products. The other 2 weren't compared. RPBE has no dispersion term, so can put a state that dispersion binds, as it does a large adsorbed molecule, far too high. The methods' agreement is therefore also counted without it. A value “on a cluster” is a hybrid's on the slab, corrected to the named method on a cluster that is cut from it, and so isn't independent of that hybrid's. A relay comes back unchanged, so it can't change this energy. Any differences here only show which forms of the surface and the product each case's search found."], "members": [{"member": "HF", "note": "Its own record lists a doubt.", "r²SCAN+rVV10": -0.84, "CCSD(T) on a cluster": -0.79, "HSE06-D3(BJ)": -0.74, "rev-vdW-DF2": -0.79, "RPBE": -0.91, "ωB97M-V on a cluster": -0.81}, {"member": "H₂O", "r²SCAN+rVV10": -0.84, "CCSD(T) on a cluster": -0.78, "HSE06-D3(BJ)": -0.74, "rev-vdW-DF2": -0.79, "RPBE": -0.9, "ωB97M-V on a cluster": -0.81}, {"member": "none", "r²SCAN+rVV10": -0.84, "CCSD(T) on a cluster": -0.78, "HSE06-D3(BJ)": -0.74, "rev-vdW-DF2": -0.79, "RPBE": -0.91, "ωB97M-V on a cluster": -0.81}], "agreement": {"margin": 0.03, "all methods but CCSD(T) on a cluster and RPBE and ωB97M-V on a cluster": {"on_each_member's_sign": {"agree": 3, "disagree": 0}, "on_each_pair's_order": {"agree": 0, "disagree": 0, "too_close_to_tell": 3}}, "all methods": {"on_each_member's_sign": {"agree": 3, "disagree": 0}, "on_each_pair's_order": {"agree": 0, "disagree": 0, "too_close_to_tell": 3}}, "HSE06-D3(BJ) against r²SCAN+rVV10": {"on_each_member's_sign": {"agree": 3, "disagree": 0}, "on_each_pair's_order": {"agree": 0, "disagree": 0, "too_close_to_tell": 3}, "mean_difference": 0.1, "mean_absolute_difference_as_percent_of_the_mean_size": 11.9, "mean_absolute_difference_in_changes_between_members_as_percent_of_their_mean_size": null}, "rev-vdW-DF2 against r²SCAN+rVV10": {"on_each_member's_sign": {"agree": 3, "disagree": 0}, "on_each_pair's_order": {"agree": 0, "disagree": 0, "too_close_to_tell": 3}, "mean_difference": 0.05, "mean_absolute_difference_as_percent_of_the_mean_size": 6.0, "mean_absolute_difference_in_changes_between_members_as_percent_of_their_mean_size": null}, "CCSD(T) on a cluster against r²SCAN+rVV10": {"on_each_member's_sign": {"agree": 3, "disagree": 0}, "on_each_pair's_order": {"agree": 0, "disagree": 0, "too_close_to_tell": 3}, "mean_difference": 0.0567, "mean_absolute_difference_as_percent_of_the_mean_size": 6.7, "mean_absolute_difference_in_changes_between_members_as_percent_of_their_mean_size": null}, "RPBE against r²SCAN+rVV10": {"on_each_member's_sign": {"agree": 3, "disagree": 0}, "on_each_pair's_order": {"agree": 0, "disagree": 0, "too_close_to_tell": 3}, "mean_difference": -0.0667, "mean_absolute_difference_as_percent_of_the_mean_size": 7.9, "mean_absolute_difference_in_changes_between_members_as_percent_of_their_mean_size": null}, "ωB97M-V on a cluster against r²SCAN+rVV10": {"on_each_member's_sign": {"agree": 3, "disagree": 0}, "on_each_pair's_order": {"agree": 0, "disagree": 0, "too_close_to_tell": 3}, "mean_difference": 0.03, "mean_absolute_difference_as_percent_of_the_mean_size": 3.6, "mean_absolute_difference_in_changes_between_members_as_percent_of_their_mean_size": null}}}]}